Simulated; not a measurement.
{"formula": "VZnSn4", "space_group": "P4/mcc", "property": "magnetocrystalline anisotropy and orbital moments", "method": {"name": "r²SCAN with spin–orbit coupling, in the projected form, by second variation, summed by tetrahedra", "program": "dft", "known_error": "On 20 ferromagnetic metals in our tests, given their measured structures and orders, it had the measured easy direction for 16 and the anisotropy constant within a factor of two for 10, but another order can reverse its sign. r²SCAN has no unique form for spins that can tilt. On 60 random magnets with small cells, in the DFT code but with smearing, older PAW data and coarser k-meshes, the spin–orbit part in its multicollinear form, which we trust less, differed from the projected form's by a median of 21%, and had the other sign for 6. In the projected form, second variation came within 10% of self-consistent runs for 56 of the 58 of those that had both."}, "notes": ["The anisotropy is for 0 K, and includes the dipolar energy. We haven't tested the orbital moments against measurements.", "The remaining notes are on the crystal's structure and ground state.", "r²SCAN puts grey tin, the reference for Sn, about 0.1 eV per atom too far below white tin, the metal (against the real difference in Mehl et al., arXiv:2010.07168). So a metal's formation energy can be about 0.1 eV too high for each Sn atom, as our fit to measured intermetallics also finds, with a wide scatter. That changes its energy above the hull only where elemental Sn is a competing phase."], "caution": "The crystal's structure or ground state is in some doubt; see the notes after the results.", "structure": {"cell": {"a": 6.863, "c": 5.559}, "sites": [["V", "2a", 0, 0, 0.25], ["Zn", "2c", 0.5, 0.5, 0.25], ["Sn", "8m", 0.1391, 0.3305, 0]], "relaxed_in": "r²SCAN", "starting_structure": "a calculated one from the Alexandria database"}, "values": {"anisotropy_constant_MJ_per_m3": -0.36, "anisotropy_energy_meV_per_magnetic_atom": -0.29, "easy_plane_at_right_angles_to": "c", "direction_is_clear_of_the_k_point_error": true, "orbital_moments_μB": {"spins along c": {"V": -0.042}, "spins along a": {"V": -0.043}}}, "ground_state": {"method": "r²SCAN", "program": "dft", "energy_above_hull_meV_per_atom": 149, "magnetic_order": "antiferromagnetic"}, "notes_on_the_results": {"notes": ["In the calculated order, spins are opposed in all of the V–V pairs at 2.78 Å. The real crystal's pattern can be another.", "Spin–orbit coupling is added to the collinear state by second variation. In r²SCAN the spin moments within atomic spheres are V ±1.64 μB.", "The spins lie in the plane at right angles to c. Along c they cost 0.291 meV per magnetic atom more, so K = −0.356 MJ/m³, to within about 0.068 from the k-points and how they are summed.", "In meV per magnetic atom, the energy along a less that along c is made of −0.229 from spin–orbit coupling in second variation with smearing, −0.040 from removing the smearing and −0.022 from the dipolar fields between the atoms (without a sample's shape). Half the change in each element's spin–orbit energy is V +0.001, Zn −0.001, Sn −0.260. That splits what two elements cause together equally between them, and would add up to the first part if second order were exact.", "Orbital moments are means over a site's atoms, projected on orthogonalised (Löwdin) atomic orbitals, in second variation, and positive where parallel to the atom's spin.", "The dipolar part is summed over the spin density of the run without spin–orbit coupling. It leaves out each atom's field on itself, taking an atom to be all the points that lie nearest to it. With touching spheres as the atoms, it would be −0.023 meV per magnetic atom, in place of −0.022.", "In its projected form, r²SCAN sees the spin density only along the direction that is being tested, so a tilt of the spins away from that direction has no exchange field.", "The finest k-mesh has 6,048 points. The directions' energies are summed on it by tetrahedra, which have no smearing but converge more slowly with the k-mesh. The density, the spin and orbital moments and the elements' shares have a Gaussian smearing of 0.1 eV. The PAW data and the cutoff, of 429 eV, are the defaults of the DFT code.", "The remaining notes are on the crystal's structure and ground state.", "Only some starts reach its moments, and DFT often gives such a metal moments that the real one lacks, so this one's may not be real."]}, "run_times": {"this_property": ["r²SCAN single point (12 atoms, 224 k-points, spin-polarised): 22 s on 8 vCPUs (Intel Xeon).", "NumPy and SciPy, dipolar sum over the spin density: 4 s on 8 vCPUs (Intel Xeon).", "r²SCAN single point with force-theorem magnetic anisotropy, continued from the converged state, 2 runs (12 atoms, 224 k-points, spin-polarised): 2.8 min (1,792-point k-mesh for the non-self-consistent bands) and 7.5 min (6,048-point k-mesh for the non-self-consistent bands) on 8 vCPUs (Intel Xeon).", "Together these used 85 vCPU-minutes."]}}